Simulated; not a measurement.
{"formula": "Gd2O3", "space_group": "Ia-3", "property": "vacancy", "of": {"defect": "O vacancy", "charge": 0}, "method": {"name": "r²SCAN supercell, relaxed in a fixed cell", "program": "dft", "known_error": "In 25 pure metals the vacancy's energy was 0.3 eV from the measured one on average and up to 1.1 eV off, and O's in twelve oxides 0.8 eV and up to 1.9; no alloy or metallic compound was checked, and of magnetic compounds only two oxides, whose O vacancies were 0.3 and 0.9 eV too high."}, "notes": ["It is in a ferrimagnetic supercell of 80 atoms that repeats every 10.8 Å.", "In the compound the chemical potential of O is at most its element's, and wherever it is lower, the vacancy costs less by as much.", "Only the neutral defect was calculated, though in a crystal with a gap a charged one may cost less.", "The remaining notes are on the crystal's structure and ground state.", "The gap in r²SCAN is typically 20 to 30% too narrow, by our tests.", "r²SCAN can choose the wrong magnetic order, or give one to a crystal that really has none."], "caution": "The crystal's structure or ground state is in some doubt; see the notes after the results.", "values": {"formation_energy_with_its_atom_put_in_its_element_eV": 6.76, "the_same_with_no_atom_moved_eV": 6.9, "element_as": "O₂ molecules", "change_of_net_moment_muB": 0.0}, "structure": {"cell": {"a": 10.801}, "sites": [["Gd", "8a", 0, 0, 0], ["Gd", "24d", 0.2814, 0, 0.25], ["O", "48e", 0.0993, 0.1408, 0.6293]], "relaxed_in": "r²SCAN", "starting_structure": "a measured one from the Crystallography Open Database"}, "ground_state": {"method": "r²SCAN", "program": "dft", "energy_above_hull_meV_per_atom": 0, "magnetic_order": "ferrimagnetic", "kind_of_order_is_decided_in_this_method": false}, "notes_on_the_results": {"notes": ["A magnetic order or a slight distortion makes its O atoms unlike, and this is the cheapest that was calculated.", "Relaxing moves the nearest atoms: 4 Gd by 0.06 Å outwards on average.", "The crystal's gap in r²SCAN is 3.91 eV, and the vacancy leaves 2.0 electrons in it, about 2.9 eV above the valence band.", "A learned potential (PET-OMat) gave DFT its first guesses, and found no other low minimum by pushing the atoms around this vacancy. Also relaxed: another O, 0.02 eV higher (its largest move is Gd's 0.11 Å and its highest filled level lies about 3.0 eV above the valence band); a third O, 0.05 eV higher (its largest move is Gd's 0.11 Å and its highest filled level lies about 3.0 eV above the valence band).", "The remaining notes are on the crystal's structure and ground state.", "The magnetic order is undecided, since the lowest states are too close to rank with confidence. Its opposed Gd moments are equal, as in an antiferromagnet, and it counts as ferrimagnetic only because no symmetry relates their sites."]}, "run_times": {"this_property": ["The learned potential PET-OMat, relaxations of a supercell with a vacancy (79 atoms, 3 defect positions): 48 s on 16 vCPUs (AMD EPYC).", "r²SCAN relaxation in a fixed cell, 4 runs (4 k-points, spin-polarised): from 8.0 min (80 atoms, 4 steps) to 43 min (79 atoms, 7 steps) on 16 vCPUs, summing to 80 min.", "r²SCAN single point, 7 runs (spin-polarised): from 56 s (40 atoms, 54 k-points) to 19 min (79 atoms, 3×3×3 k-mesh) on 16 vCPUs, summing to 57 min.", "r²SCAN single point (40 atoms, 2×2×2 k-mesh, spin-polarised): 96 s on 4 vCPUs (Intel Xeon).", "Together these used 37 vCPU-hours.", "Its runs, timed or not, include those on the perfect crystal, but not any shared ones behind its element's energy."]}}